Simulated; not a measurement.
{"series": "H crossing amorphous W–N", "what_changes": "the share of N", "about": "These values are gathered from the members' own records, and the series may have further members that aren't given here. A pair of members is compared in the methods that have both. The methods disagree on it if two put it in opposite orders, each by more than any stated margin, and it's otherwise too close to tell if one is within that margin. Signs are counted likewise. A percentage is null where the mean size is within the margin. Agreement between methods doesn't show that they're right.", "quantities": [{"quantity": "the solution energy at a cell's lowest site, from the element's gas (or diamond, or α-boron), in eV", "methods_and_checks": ["Plane-wave PAW DFT in VASP 6.6.1, as means over periodic cells of 100 to 120 atoms that learned potentials quenched. The learned potential PET-MAD-S 1.6 mapped the guest's sites and hops. r²SCAN chose among them, and relaxed the lowest site and the highest saddle. PBEsol and RPBE are single points on those structures, scaled to their own volumes of the host, and may themselves prefer others. No value includes vibrations, and the search can miss a lower site or chain. Between the cells of one glass, the activation energy of diffusion has a standard deviation of about 15%. The solution energy's is 0.06 eV for H in alloys and 0.2 eV in nitrides and carbides (of a typical 0.4 eV), 0.2 to 0.3 eV for N, O and F (about 10%), 0.3 to 0.4 eV for B, C and Cl (35 to 50%), and 0.2, 0.45 and 0.7 eV for He, S and Ar (about 20%). Br's is 0.7 eV, as large as its typical value. A smaller difference between two hosts may be chance. This sort of case hasn't been checked against measurements. For H in metallic glasses, the same calculation mostly gave barriers that were too high, by 30 to 80%, and too low a D."], "members": [{"member": "amorphous W₄N", "r²SCAN": -0.23, "PBEsol": -0.38, "RPBE": -0.06}, {"member": "amorphous W₂N", "note": "Its record lists doubts.", "r²SCAN": -0.31, "PBEsol": -0.49, "RPBE": -0.16}, {"member": "amorphous WN", "r²SCAN": -0.35, "PBEsol": -0.44, "RPBE": -0.1}], "agreement": {"margin": 0.05, "all methods": {"on_each_member's_sign": {"agree": 3, "disagree": 0}, "on_each_pair's_order": {"agree": 1, "disagree": 0, "too_close_to_tell": 2}}, "PBEsol against r²SCAN": {"on_each_member's_sign": {"agree": 3, "disagree": 0}, "on_each_pair's_order": {"agree": 2, "disagree": 0, "too_close_to_tell": 1}, "mean_difference": -0.14, "mean_absolute_difference_as_percent_of_the_mean_size": 47.2, "mean_absolute_difference_in_changes_between_members_as_percent_of_their_mean_size": 75.0}, "RPBE against r²SCAN": {"on_each_member's_sign": {"agree": 3, "disagree": 0}, "on_each_pair's_order": {"agree": 1, "disagree": 0, "too_close_to_tell": 2}, "mean_difference": 0.19, "mean_absolute_difference_as_percent_of_the_mean_size": 64.0, "mean_absolute_difference_in_changes_between_members_as_percent_of_their_mean_size": 83.3}}}, {"quantity": "the activation energy of permeation: the highest saddle on the lowest endless chain, from the element's gas (or diamond, or α-boron), in eV", "methods_and_checks": ["Plane-wave PAW DFT in VASP 6.6.1, as means over periodic cells of 100 to 120 atoms that learned potentials quenched. The learned potential PET-MAD-S 1.6 mapped the guest's sites and hops. r²SCAN chose among them, and relaxed the lowest site and the highest saddle. PBEsol and RPBE are single points on those structures, scaled to their own volumes of the host, and may themselves prefer others. No value includes vibrations, and the search can miss a lower site or chain. Between the cells of one glass, the activation energy of diffusion has a standard deviation of about 15%. The solution energy's is 0.06 eV for H in alloys and 0.2 eV in nitrides and carbides (of a typical 0.4 eV), 0.2 to 0.3 eV for N, O and F (about 10%), 0.3 to 0.4 eV for B, C and Cl (35 to 50%), and 0.2, 0.45 and 0.7 eV for He, S and Ar (about 20%). Br's is 0.7 eV, as large as its typical value. A smaller difference between two hosts may be chance. This sort of case hasn't been checked against measurements. For H in metallic glasses, the same calculation mostly gave barriers that were too high, by 30 to 80%, and too low a D."], "members": [{"member": "amorphous W₄N", "r²SCAN": 0.71, "PBEsol": 0.56, "RPBE": 0.82}, {"member": "amorphous W₂N", "note": "Its record lists doubts.", "r²SCAN": 0.8, "PBEsol": 0.55, "RPBE": 0.9}, {"member": "amorphous WN", "r²SCAN": 1.28, "PBEsol": 0.95, "RPBE": 1.34}], "agreement": {"margin": 0.05, "all methods": {"on_each_member's_sign": {"agree": 3, "disagree": 0}, "on_each_pair's_order": {"agree": 2, "disagree": 0, "too_close_to_tell": 1}}, "PBEsol against r²SCAN": {"on_each_member's_sign": {"agree": 3, "disagree": 0}, "on_each_pair's_order": {"agree": 2, "disagree": 0, "too_close_to_tell": 1}, "mean_difference": -0.243, "mean_absolute_difference_as_percent_of_the_mean_size": 26.2, "mean_absolute_difference_in_changes_between_members_as_percent_of_their_mean_size": 31.6}, "RPBE against r²SCAN": {"on_each_member's_sign": {"agree": 3, "disagree": 0}, "on_each_pair's_order": {"agree": 3, "disagree": 0}, "mean_difference": 0.09, "mean_absolute_difference_as_percent_of_the_mean_size": 9.7, "mean_absolute_difference_in_changes_between_members_as_percent_of_their_mean_size": 8.8}}}, {"quantity": "the activation energy of diffusion: the highest saddle on the lowest endless chain, over the lowest site, in eV", "methods_and_checks": ["Plane-wave PAW DFT in VASP 6.6.1, as means over periodic cells of 100 to 120 atoms that learned potentials quenched. The learned potential PET-MAD-S 1.6 mapped the guest's sites and hops. r²SCAN chose among them, and relaxed the lowest site and the highest saddle. PBEsol and RPBE are single points on those structures, scaled to their own volumes of the host, and may themselves prefer others. No value includes vibrations, and the search can miss a lower site or chain. Between the cells of one glass, the activation energy of diffusion has a standard deviation of about 15%. The solution energy's is 0.06 eV for H in alloys and 0.2 eV in nitrides and carbides (of a typical 0.4 eV), 0.2 to 0.3 eV for N, O and F (about 10%), 0.3 to 0.4 eV for B, C and Cl (35 to 50%), and 0.2, 0.45 and 0.7 eV for He, S and Ar (about 20%). Br's is 0.7 eV, as large as its typical value. A smaller difference between two hosts may be chance. This sort of case hasn't been checked against measurements. For H in metallic glasses, the same calculation mostly gave barriers that were too high, by 30 to 80%, and too low a D."], "members": [{"member": "amorphous W₄N", "r²SCAN": 0.94, "PBEsol": 0.94, "RPBE": 0.88}, {"member": "amorphous W₂N", "note": "Its record lists doubts.", "PBEsol": 1.04, "RPBE": 1.05}, {"member": "amorphous WN", "r²SCAN": 1.64, "PBEsol": 1.39, "RPBE": 1.43}]}]}